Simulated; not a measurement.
{"formula": "Cs2KCrF6", "space_group": "Fm-3m", "property": "lattice thermal conductivity", "of": {"temperature_K": 600}, "method": {"name": "the phonons' Boltzmann equation with three-phonon, four-phonon and isotope scattering but none by spins, and wave-like tunnelling between branches, on forces from r²SCAN+U", "program": "The DFT code, phono3py 4.13 and FourPhonon 1.3, with our own scripts for the force constants", "known_error": "In our tests near 300 K, some in PBEsol, crystals that were too anharmonic for this method or had imaginary modes came out at 0.3 to 4 times the measured value."}, "notes": ["The forces are those of the ferromagnetic state that was calculated, at 0 K. Heat that the spins carry is left out, and so is their scattering of phonons. That scattering would lower the lattice's part, above all where the spins are disordered. In our test at 300 K, MnF₂, MnO and MnTe, and NiO and Fe₂O₃ with a U, came out at 0.7 to 1.4 times their measured conductivities, but Cr₂O₃ at 3.4 times.", "Wavevectors q are in the reciprocal axes of the conventional cell.", "The remaining notes are on the crystal's structure and ground state.", "In our tests on five chlorides and bromides, the gap in r²SCAN with a U was up to 1.5 eV too narrow. We have tested no fluoride, whose gap may be several eV too narrow.", "r²SCAN+U can choose the wrong magnetic order, or give one to a crystal that really has none."], "caution": "Some of these results are doubtful; see the notes after them.", "values": {"conductivity_W_per_m_K": null}, "structure": {"cell": {"a": 8.994}, "sites": [["Cs", "8c", 0.25, 0.25, 0.25], ["K", "4a", 0, 0, 0], ["Cr", "4b", 0.5, 0.5, 0.5], ["F", "24e", 0.2861, 0, 0]], "relaxed_in": "r²SCAN+U (U = 1 eV on Cr)", "starting_structure": "a measured one from the Crystallography Open Database"}, "ground_state": {"method": "r²SCAN+U", "program": "dft", "energy_above_hull_meV_per_atom": 0, "magnetic_order": "ferromagnetic", "kind_of_order_is_decided_in_this_method": false}, "notes_on_the_results": {"notes": ["The conductivity isn't settled, since in displacements as large as thermal motion's at 600 K the cubic forces are 30.9% of the harmonic ones, and we trust force constants of the lattice at rest only up to 30%. The fitted force constants give no imaginary phonon.", "Its phonons' widths are on average 20.0% of their frequencies, counting none as over 100%, where we trust this perturbation theory only up to 8%. Without four-phonon scattering, whose calculated rates are unsure once they are so high, the mean width would be 3.2%. The solution itself came to 0.74 W/(m K), as a mean over directions. That and the figures below may be far off, and count as no values. In our tests, crystals that were too anharmonic mostly came out at 0.4 to 0.9 times their measured conductivities, but CuI at 4 times. The force constants were fitted to the forces in 52 randomly displaced supercells, with Born charges found by perturbation theory with PBEsol+U, on the crystal as relaxed in that, with a U of 2.8 eV on Cr.", "The heat capacity is 2.20 MJ/(m³ K). In displacements as large as classical thermal motion's, the cubic forces are 31% of the harmonic ones. The strongest bonds set that figure, which says little of a loosely held atom. Over all the modes, most of which carry little heat, the phonons' widths are on average 20.0% of their frequencies, and would be 3.2% without four-phonon scattering. Four-phonon collisions make 32% of the scattering of those that carry the heat.", "Half of the heat is carried by phonons below 38 cm⁻¹, and nine tenths below 119, in a spectrum that reaches 560 and whose widest gap runs from 307 to 428. Half is carried by free paths of over 7.5 nm, in modes that hold 0.71% of the heat capacity. Half is carried by phonons that are faster than 1.9 km/s, and half by those that live longer than 3.2 ps. These medians follow whichever modes still carry the heat, so more scattering can raise them.", "By frequency, in steps of 25 cm⁻¹ from zero, the shares of the heat are 18, 56, 10, 3, 4, 0, 2, 1, 0 and 1%, with 5% above 250. By branch, counted from the lowest at each wavevector, the first 6 carry 25, 26, 30, 1, 1 and 2%, and the other 24 together 16%.", "These are the 8 modes with the largest shares of the heat on this mesh of 729 wavevectors, each with its number of equivalent wavevectors, its frequency, speed and lifetime, and their joint share: branch 3 at q = (1/9, 1/9, 1/9), ×8, 27 cm⁻¹, 3.6 km/s, 8.3 ps, 10.3%; branch 1 at q = (1/9, 1/9, 1/9), ×8, 17 cm⁻¹, 2.3 km/s, 12 ps, 5.8%; branch 2 at q = (1/9, 1/9, 1/9), ×8, 17 cm⁻¹, 2.3 km/s, 12 ps, 5.8%; branch 3 at q = (2/9, 0, 0), ×6, 33 cm⁻¹, 3.6 km/s, 6.4 ps, 5.6%; branch 3 at q = (1/3, 1/9, 1/9), ×24, 49 cm⁻¹, 2.8 km/s, 3.4 ps, 5.5%; branch 2 at q = (1/3, 1/9, 1/9), ×24, 29 cm⁻¹, 2.0 km/s, 4.2 ps, 3.5%; branch 3 at q = (2/9, 2/9, 0), ×12, 43 cm⁻¹, 3.1 km/s, 3.2 ps, 3.5%; branch 2 at q = (2/9, 2/9, 0), ×12, 28 cm⁻¹, 2.1 km/s, 6.2 ps, 3.0%. The modes nearest Γ also stand for the longer waves that the mesh misses, so their shares, and those of the lowest frequencies, depend on the mesh. The four-phonon rates are sampled at random, so the lifetime and share of a mode that is scattered mostly that way can be far off.", "It would be 62% higher without four-phonon scattering, the same with one isotope of each element, and the same by relaxation times, which treat every collision as resisting the flow. Tunnelling between modes gives 36% of it, or 0.27 W/(m K), which is left out of the shares of the heat above. Our own correction for the longest sound waves, which phono3py's mesh samples poorly, gives 10% of the conductivity. In grains of 100 nm, whose walls scatter every phonon, it is 0.69 W/(m K), or 93% as much. That includes 0.27 W/(m K) of tunnelling, which was calculated again with the walls' scattering added to the modes' widths. Of the heat in those grains, tunnelling aside, half is carried below 40 cm⁻¹ and nine tenths below 126, and the lowest three branches carry 78%. Tunnelling isn't calculated again for the mean values without four-phonon scattering and with one isotope of each element, but is held at 0.27 W/(m K).", "By the fitted force constants, the lowest optical mode at Γ is 68 cm⁻¹, with 100% of its kinetic energy on Cs; and the lowest mode of the waves that double the cell, at L, is 54 cm⁻¹, moving the atoms mostly across the wavevector, with 85% of its kinetic energy on Cs. A mode can be low because its atoms are heavy, so these shares needn't show which atom is held most loosely.", "At 600 K its phonons are strongly damped. Heat then also shifts their frequencies, which is left out, and can change the value by a third or more.", "A separate calculation of its harmonic spectrum, by frozen waves, found no imaginary mode at its own wavevectors.", "The remaining notes are on the crystal's structure and ground state.", "The magnetic order is undecided, since the lowest states are too close to rank with confidence."]}, "run_times": {"this_property": ["Drawing of randomly displaced supercells: 1 s on 4 vCPUs (Intel Xeon).", "r²SCAN+U single point, 40 runs (spin-polarised): from 10 s (50 atoms, 4 k-points) to 19 s (50 atoms, 9 k-points) on 16 vCPUs (AMD EPYC), summing to 8.6 min.", "r²SCAN+U single point, 16 runs (spin-polarised): from 23 s to 29 s (both of those: 40 atoms, 4 k-points) on 4 vCPUs (AMD EPYC), summing to 6.9 min.", "PBEsol+U single point, 2 runs (10 atoms, spin-polarised): 6 s (4×4×4 k-mesh) and 13 s (6×6×6 k-mesh) on 4 vCPUs (AMD EPYC).", "PBEsol+U relaxation (10 atoms, 4×4×4 k-mesh, spin-polarised, 5 steps): 8 s on 4 vCPUs (AMD EPYC).", "PBEsol+U single point with band energies, 3 runs (10 atoms, 6×6×6 k-mesh, spin-polarised): from 13 s (bands at 17 k-points) to 15 s (bands at 32 k-points) on 4 vCPUs (AMD EPYC), summing to 41 s.", "PBEsol+U DFPT permittivity and Born charges with their ground state (10 atoms, 4×4×4 k-mesh, further k-points of its own for the field's response, spin-polarised): 24 s on 4 vCPUs (AMD EPYC).", "phono3py and FourPhonon, phonon Boltzmann transport with three-phonon scattering and randomly sampled four-phonon processes, after a fit of force constants to given forces (10 atoms, 729 three-phonon q-points): 35 s on 16 vCPUs (Intel Xeon).", "Together these used 3.0 vCPU-hours."]}}